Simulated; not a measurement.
{"series": "Hf on B's site in different crystals, at a charge of +1, as a scatterer of heat", "what_changes": "the host, in order of its own conductivity", "about": "These values are gathered from the members' own records, and the series may have further members that aren't given here. A pair of members is compared in the methods that have both. The methods disagree on it if two put it in opposite orders, each by more than any stated margin, and it's otherwise too close to tell if one is within that margin. Signs are counted likewise. A percentage is null where the mean size is within the margin. Agreement between methods doesn't show that they're right.", "quantities": [{"quantity": "the thermal resistivity that 1e20 defects per cm³ add at 300 K, in m K/kW", "methods_and_checks": ["Each value is from VASP's force constants in that method, our T-matrix for one defect, and phono3py's Boltzmann equation, with our own sum over the three lowest branches. HSE06 and PBEsol take part of their force constants from r²SCAN, so the three aren't independent. Scattering by free carriers is left out, and for dopants that give them the measured added resistivity is typically four times r²SCAN's. For other impurities r²SCAN's is typically off by a factor of 1.6, either way. Both missed our pass mark of 1.5. Defects nearly always lower the conductivity, so the tally of signs says little here."], "members": [{"member": "BP", "note": "In r²SCAN the guest has moved 0.9 Å off the site of the B that it replaces, so it isn't a plain substitution.", "r²SCAN": 8.06, "HSE06": 7.66, "PBEsol": 8.08}, {"member": "cubic BN", "r²SCAN": 2.73, "HSE06": 2.56, "PBEsol": 2.58}, {"member": "BAs", "note": "In r²SCAN the guest has moved 1.0 Å off the site of the B that it replaces, so it isn't a plain substitution.", "r²SCAN": 12.4, "HSE06": 11.9, "PBEsol": 12.3}], "agreement": {"all methods": {"on_each_member's_sign": {"agree": 3, "disagree": 0}, "on_each_pair's_order": {"agree": 3, "disagree": 0}}, "HSE06 against r²SCAN": {"on_each_member's_sign": {"agree": 3, "disagree": 0}, "on_each_pair's_order": {"agree": 3, "disagree": 0}, "mean_difference": -0.357, "mean_absolute_difference_as_percent_of_the_mean_size": 4.6, "mean_absolute_difference_in_changes_between_members_as_percent_of_their_mean_size": 3.4}, "PBEsol against r²SCAN": {"on_each_member's_sign": {"agree": 3, "disagree": 0}, "on_each_pair's_order": {"agree": 3, "disagree": 0}, "mean_difference": -0.0767, "mean_absolute_difference_as_percent_of_the_mean_size": 1.2, "mean_absolute_difference_in_changes_between_members_as_percent_of_their_mean_size": 1.8}}}, {"quantity": "the fall in the conductivity, as a mean over directions, at 300 K with 1e20 defects per cm³, in per cent", "methods_and_checks": ["Each value is from VASP's force constants in that method, our T-matrix for one defect, and phono3py's Boltzmann equation, with our own sum over the three lowest branches. HSE06 and PBEsol take part of their force constants from r²SCAN, so the three aren't independent. Scattering by free carriers is left out, and for dopants that give them the measured added resistivity is typically four times r²SCAN's. For other impurities r²SCAN's is typically off by a factor of 1.6, either way. Both missed our pass mark of 1.5. Defects nearly always lower the conductivity, so the tally of signs says little here."], "members": [{"member": "BP", "note": "In r²SCAN the guest has moved 0.9 Å off the site of the B that it replaces, so it isn't a plain substitution.", "r²SCAN": 78.4, "HSE06": 79.7, "PBEsol": 79.3}, {"member": "cubic BN", "r²SCAN": 68.3, "HSE06": 69.3, "PBEsol": 68.5}, {"member": "BAs", "note": "In r²SCAN the guest has moved 1.0 Å off the site of the B that it replaces, so it isn't a plain substitution.", "r²SCAN": 94.7, "HSE06": 95.1, "PBEsol": 93.9}], "agreement": {"margin": 1.0, "all methods": {"on_each_member's_sign": {"agree": 3, "disagree": 0}, "on_each_pair's_order": {"agree": 3, "disagree": 0}}, "HSE06 against r²SCAN": {"on_each_member's_sign": {"agree": 3, "disagree": 0}, "on_each_pair's_order": {"agree": 3, "disagree": 0}, "mean_difference": 0.9, "mean_absolute_difference_as_percent_of_the_mean_size": 1.1, "mean_absolute_difference_in_changes_between_members_as_percent_of_their_mean_size": 3.4}, "PBEsol against r²SCAN": {"on_each_member's_sign": {"agree": 3, "disagree": 0}, "on_each_pair's_order": {"agree": 3, "disagree": 0}, "mean_difference": 0.1, "mean_absolute_difference_as_percent_of_the_mean_size": 0.8, "mean_absolute_difference_in_changes_between_members_as_percent_of_their_mean_size": 6.4}}}, {"quantity": "the guest's mean stiffness against being moved alone, as a change in per cent from that of the atom that it replaces", "methods_and_checks": ["Each value is from VASP's force constants in that method, our T-matrix for one defect, and phono3py's Boltzmann equation, with our own sum over the three lowest branches. HSE06 and PBEsol take part of their force constants from r²SCAN, so the three aren't independent. Scattering by free carriers is left out, and for dopants that give them the measured added resistivity is typically four times r²SCAN's. For other impurities r²SCAN's is typically off by a factor of 1.6, either way. Both missed our pass mark of 1.5."], "members": [{"member": "BP", "note": "In r²SCAN the guest has moved 0.9 Å off the site of the B that it replaces, so it isn't a plain substitution.", "r²SCAN": 20.0, "HSE06": 16.0, "PBEsol": 16.0}, {"member": "cubic BN", "r²SCAN": 41.0, "HSE06": 36.0, "PBEsol": 38.0}, {"member": "BAs", "note": "In r²SCAN the guest has moved 1.0 Å off the site of the B that it replaces, so it isn't a plain substitution.", "r²SCAN": 19.0, "HSE06": 14.0, "PBEsol": 15.0}], "agreement": {"margin": 2.0, "all methods": {"on_each_member's_sign": {"agree": 3, "disagree": 0}, "on_each_pair's_order": {"agree": 2, "disagree": 0, "too_close_to_tell": 1}}, "HSE06 against r²SCAN": {"on_each_member's_sign": {"agree": 3, "disagree": 0}, "on_each_pair's_order": {"agree": 2, "disagree": 0, "too_close_to_tell": 1}, "mean_difference": -4.67, "mean_absolute_difference_as_percent_of_the_mean_size": 17.5, "mean_absolute_difference_in_changes_between_members_as_percent_of_their_mean_size": 4.5}, "PBEsol against r²SCAN": {"on_each_member's_sign": {"agree": 3, "disagree": 0}, "on_each_pair's_order": {"agree": 2, "disagree": 0, "too_close_to_tell": 1}, "mean_difference": -3.67, "mean_absolute_difference_as_percent_of_the_mean_size": 13.7, "mean_absolute_difference_in_changes_between_members_as_percent_of_their_mean_size": 4.5}}}]}